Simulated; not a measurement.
{"formula": "Cu2Cr3TiS8", "space_group": "R-3m", "property": "lattice thermal conductivity", "of": {"temperature_K": 600}, "method": {"name": "the phonons' Boltzmann equation with three-phonon, four-phonon and isotope scattering but none by electrons or spins, and wave-like tunnelling between branches, on forces from r²SCAN", "program": "The DFT code, phono3py 4.13 and FourPhonon 1.3, with our own scripts for the force constants", "known_error": "In our test on six metals, against the lattice's part in published calculations that have the electrons' scattering, three came within 15% and three were about 2 to 4 times too high, and four carbides and nitrides that we checked for their high values were 4 to 9 times too high."}, "notes": ["The crystal is taken as perfectly ordered, and any mixing of its elements on one kind of site, as in a solid solution, would usually lower the conductivity, and greatly if their masses differ widely.", "The conductivity is a mean over directions, for the perfect lattice as it is at 0 K, whether or not that survives to this temperature.", "The force constants were fitted to the forces in 86 randomly displaced supercells, without the long-range forces of Born charges, which need a gap.", "The forces are those of the ferromagnetic state that was calculated, at 0 K. Heat that the spins carry is left out, and so is their scattering of phonons. That scattering would lower the lattice's part, above all where the spins are disordered.", "In r²SCAN the crystal has no gap, or one of under 0.1 eV. Heat that electrons carry, which is most of a good metal's, is left out, and so is their scattering of phonons. In our test, InAs, InSb and black phosphorus, whose calculated gaps are under 0.1 eV, came within 13% of their measured conductivities. Cu, TiC and θ-TaN came within 15% of the lattice's part in published calculations that have that scattering, but W was 4 times as high. Al was about 2 to 3.5 times as high as published even without it. TiN, HfN, TaC and NbC, which were checked for their high values, were 4 to 9 times as high as published lattice parts.", "The strongest bonds set the cubic forces' share, which says little of a loosely held atom.", "The carriers' medians are weighted by the heat that each mode carries, and that of the free path needn't be the product of the other two. These medians follow whichever modes still carry the heat, so more scattering can raise them.", "Branches are counted from the lowest at each wavevector.", "The phonons' mesh has 729 wavevectors, and a listed mode's share of the heat is that of all its equivalent wavevectors together. The modes nearest Γ also stand for the longer waves that the mesh misses, so their shares, and those of the lowest frequencies, depend on the mesh. The four-phonon rates are sampled at random, so the lifetime and share of a mode that is scattered mostly that way can be far off.", "Tunnelling between branches is in the conductivity, and is left out of the shares of the heat and of the medians.", "An element's sites are numbered in the order in which the structure lists them.", "The heat capacity and the diffusivity too are the vibrations' alone.", "The supercells' electrons are smeared by 0.2 eV, which weakens any anomaly that comes from the Fermi surface.", "Wavevectors q are in the reciprocal axes of the conventional cell.", "The remaining notes are on the crystal's structure and ground state.", "Without a U, r²SCAN can turn an insulating sulfide or selenide with moments into a metal, as r²SCAN did GaV₄S₈ in our tests, though most such metals had no gap in HSE06 either.", "r²SCAN can give a metal moments that are too large, or that the real one lacks, and can choose the wrong order."], "caution": "Some of these results are doubtful; see the notes after them.", "values": {"conductivity_W_per_m_K": 4.4, "conductivity_by_axis_W_per_m_K": {"a": 4.6, "b": 4.6, "c": 3.9}, "isotopically_pure_conductivity_W_per_m_K": 4.4, "conductivity_in_100_nm_grains_W_per_m_K": 2.5, "conductivity_by_axis_within_one_100_nm_grain_W_per_m_K": {"a": 2.6, "b": 2.6, "c": 2.3}, "frequency_below_which_heat_is_carried_in_100_nm_grains_cm-1": {"50%": 60, "90%": 152}, "percent_of_heat_by_the_lowest_three_branches_in_100_nm_grains": 74, "lattice_thermal_diffusivity_mm2_per_s": 1.9, "isochoric_heat_capacity_MJ_per_m3_K": 2.33, "heat_carriers": {"median_free_path_nm": 90, "median_speed_km_per_s": 3.1, "median_lifetime_ps": 20, "percent_of_heat_capacity_that_carries_half_the_heat": 0.28}, "frequency_below_which_heat_is_carried_cm-1": {"50%": 42, "90%": 113}, "percent_of_heat_by_frequency_cm-1": {"0 to 20": 12, "20 to 40": 36, "40 to 60": 21, "60 to 80": 12, "80 to 100": 5, "100 to 120": 4, "120 to 140": 2, "140 to 160": 3, "over 160": 4}, "percent_of_heat_by_branch": {"1": 25, "2": 35, "3": 26, "4": 2, "5": 1, "6": 1, "7 to 42": 9}, "modes_that_carry_the_most_heat": [{"branch": 3, "at": "q = (1/9, 0, 0)", "equivalent_wavevectors": 6, "frequency_cm-1": 38, "speed_km_per_s": 6.2, "lifetime_ps": 41, "percent_of_heat": 9.1}, {"branch": 2, "at": "q = (1/9, 0, 0)", "equivalent_wavevectors": 6, "frequency_cm-1": 19, "speed_km_per_s": 3.1, "lifetime_ps": 130, "percent_of_heat": 7.7}, {"branch": 1, "at": "q = (1/9, 0, 0)", "equivalent_wavevectors": 6, "frequency_cm-1": 19, "speed_km_per_s": 3.1, "lifetime_ps": 84, "percent_of_heat": 4.7}, {"branch": 2, "at": "q = (0, 1/9, 1/3)", "equivalent_wavevectors": 6, "frequency_cm-1": 29, "speed_km_per_s": 3.1, "lifetime_ps": 71, "percent_of_heat": 3.9}, {"branch": 3, "at": "q = (1/9, 0, 1/3)", "equivalent_wavevectors": 6, "frequency_cm-1": 54, "speed_km_per_s": 5.8, "lifetime_ps": 19, "percent_of_heat": 3.6}, {"branch": 3, "at": "q = (0, 1/9, 1/3)", "equivalent_wavevectors": 6, "frequency_cm-1": 53, "speed_km_per_s": 5.7, "lifetime_ps": 17, "percent_of_heat": 3.0}, {"branch": 3, "at": "q = (0, 0, 1/3)", "equivalent_wavevectors": 2, "frequency_cm-1": 39, "speed_km_per_s": 5.8, "lifetime_ps": 35, "percent_of_heat": 2.9}, {"branch": 2, "at": "q = (1/9, 1/9, 0)", "equivalent_wavevectors": 6, "frequency_cm-1": 34, "speed_km_per_s": 3.2, "lifetime_ps": 56, "percent_of_heat": 2.7}], "heat_capacity_weighted_anharmonic_linewidth_percent_of_frequency": 4.3, "cubic_forces_at_classical_thermal_displacements_percent_of_harmonic": 26, "four_phonon_percent_of_heat_carrying_phonons_scattering": 16, "tunnelling_percent_of_conductivity": 7}, "structure": {"cell": {"a": 7.054, "c": 16.823}, "sites": [["Cu", "6c", 0, 0, 0.3755], ["Cr", "9d", 0.5, 0, 0.5], ["Ti", "3a", 0, 0, 0], ["S", "6c", 0, 0, 0.2418], ["S", "18h", 0.159, 0.841, 0.0864]], "relaxed_in": "r²SCAN", "starting_structure": "a calculated one, made by putting other elements into a structure from the Materials Project or the Crystallography Open Database and relaxing it with the learned potential PET-OMat"}, "ground_state": {"method": "r²SCAN", "program": "dft", "energy_above_hull_meV_per_atom": 2, "magnetic_order": "ferromagnetic"}, "notes_on_the_results": {"notes": ["Its phonons live so long that scattering by electrons, which is left out, may well dominate. So the conductivity may be several times too high, and fall too fast with temperature.", "The conductivity would be 19% higher without four-phonon scattering, and unchanged in the relaxation-time approximation.", "Our own correction for the longest sound waves, which phono3py's mesh samples poorly, gives 17% of the conductivity.", "The grains' walls are taken to scatter every phonon. The conductivity in grains includes 0.32 W/(m K) of tunnelling, which was calculated again with the walls' scattering added to the modes' widths. The values by axis within one grain include tunnelling.", "Tunnelling isn't calculated again for the mean values without four-phonon scattering and with one isotope of each element, but is held at 0.31 W/(m K).", "By the fitted force constants, the lowest optical mode at Γ is 101 cm⁻¹, moving the atoms mostly along c, with 54% of its kinetic energy on Ti, 28% on Cu and 15% on S (12% on S2); and the lowest mode of the waves that double the cell, at q = (1/2, 0, 1/2), is 69 cm⁻¹, moving the atoms mostly along c, with 38% of its kinetic energy on Ti, 36% on S (33% on S2) and 17% on Cr. A mode can be low because its atoms are heavy, so these shares needn't show which atom is held most loosely.", "At 600 K its phonons are strongly damped. Heat then also shifts their frequencies, which is left out, and can change the value by a third or more.", "A separate calculation of its harmonic spectrum, by frozen waves, found no imaginary mode at its own wavevectors."]}, "run_times": {"this_property": ["Drawing of randomly displaced supercells: 2 s on 4 vCPUs (AMD EPYC).", "r²SCAN single point, 90 runs (spin-polarised): from 29 s (42 atoms, 24 k-points) to 2.8 min (70 atoms, 40 k-points) on 16 vCPUs, summing to 99 min.", "phono3py and FourPhonon, phonon Boltzmann transport with three-phonon scattering and randomly sampled four-phonon processes, after a fit of force constants to given forces (14 atoms, 729 three-phonon q-points): 6.0 min on 16 vCPUs (AMD EPYC).", "Together these used 28 vCPU-hours."]}}